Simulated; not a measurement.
{"formula": "HfZrTiPd4As4", "space_group": "Pm", "property": "Bader charges", "method": {"name": "r²SCAN, with Bader's analysis of the density", "program": "our DFT code", "known_error": "In our tests on over 100 crystals, our DFT code's and VASP's mean charges of an element differed by 0.01 e in the median, and by about 0.3 e at most, in perchlorates, where our DFT code's match a calculation with all the electrons."}, "notes": ["Sites are numbered by element in the order of the structure's list, and are given only where an element's atoms differ by 0.05 e or more.", "A Bader charge is not an oxidation state: in a salt it's usually smaller, and in an alloy it also counts how the atoms share the space.", "Our own script averages the atoms' charges, and gives any maximum of the density on a bond between two like atoms of a non-metal or metalloid to those atoms.", "Electrons between the atoms, as in an electride, count as an atom's unless the density has a maximum there.", "The values leave out spin–orbit coupling."], "structure": {"cell": {"a": 6.537, "b": 3.887, "c": 7.651, "beta": 90.18}, "sites": [["Hf", "1a", 0, 0, 0], ["Zr", "1b", 0.4291, 0.5, 0.4931], ["Ti", "1b", 0.9204, 0.5, 0.6256], ["Pd", "1a", 0.1033, 0, 0.3692], ["Pd", "1a", 0.6119, 0, 0.7536], ["Pd", "1b", 0.3144, 0.5, 0.8713], ["Pd", "1b", 0.8322, 0.5, 0.2484], ["As", "1a", 0.1984, 0, 0.6835], ["As", "1a", 0.7109, 0, 0.4367], ["As", "1b", 0.2419, 0.5, 0.1859], ["As", "1b", 0.7209, 0.5, 0.9323]], "relaxed_in": "r²SCAN", "starting_structure": "a calculated one from the Open Quantum Materials Database"}, "values": {"mean_charges_e": {"Hf": 1.8, "Zr": 1.68, "Ti": 1.45, "Pd": -0.45, "As": -0.78}, "charges_of_unlike_sites_e": {"Pd1": -0.52, "Pd2": -0.47, "Pd3": -0.4, "Pd4": -0.4, "As1": -0.98, "As2": -0.82, "As3": -0.57, "As4": -0.76}, "mean_basin_volumes_Å3": {"Hf": 13.7, "Zr": 13.9, "Ti": 10.8, "Pd": 18.2, "As": 20.8}}, "ground_state": {"method": "r²SCAN", "program": "our DFT code", "energy_above_hull_meV_per_atom": 13, "magnetic_order": "none"}, "run_times": {"this_property": ["Our DFT code, r²SCAN single point with Bader charges (11 atoms, 448 k-points): 33 s on 16 vCPUs (AMD EPYC)."]}}